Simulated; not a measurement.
{"formula": "SrNi6Cu6", "space_group": "Immm", "property": "Bader charges", "method": {"name": "r²SCAN, with Bader's analysis of the density", "program": "our DFT code", "known_error": "In our tests on over 100 crystals, our DFT code's and VASP's mean charges of an element differed by 0.01 e in the median, and by about 0.3 e at most, in perchlorates, where our DFT code's match a calculation with all the electrons."}, "notes": ["Sites are numbered by element in the order of the structure's list, and are given only where an element's atoms differ by 0.05 e or more.", "A Bader charge is not an oxidation state: in a salt it's usually smaller, and in an alloy it also counts how the atoms share the space.", "Our own script averages the atoms' charges, and gives any maximum of the density on a bond between two like atoms of a non-metal or metalloid to those atoms.", "Electrons between the atoms, as in an electride, count as an atom's unless the density has a maximum there."], "structure": {"cell": {"a": 4.705, "b": 8.327, "c": 8.389}, "sites": [["Sr", "2a", 0, 0, 0], ["Ni", "4j", 0.5, 0, 0.2388], ["Ni", "8k", 0.25, 0.25, 0.25], ["Cu", "4g", 0, 0.3564, 0], ["Cu", "4h", 0, 0.269, 0.5], ["Cu", "4i", 0, 0, 0.3535]], "relaxed_in": "r²SCAN", "starting_structure": "a calculated one from the Alexandria database"}, "values": {"mean_charges_e": {"Sr": 1.32, "Ni": -0.22, "Cu": 0.0}, "charges_of_unlike_sites_e": {"Cu1": 0.04, "Cu2": -0.1, "Cu3": 0.05}, "mean_basin_volumes_Å3": {"Sr": 15.6, "Ni": 12.4, "Cu": 12.3}}, "ground_state": {"method": "r²SCAN", "program": "our DFT code", "energy_above_hull_meV_per_atom": 71, "magnetic_order": "none"}, "run_times": {"this_property": ["Our DFT code, r²SCAN single point with Bader charges (13 atoms, 540 k-points): 38 s on 16 vCPUs (Intel Xeon)."]}}